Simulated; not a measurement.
{"formula": "SrSmCuSe3", "space_group": "Cmcm", "property": "effective masses", "method": {"name": "r²SCAN+rVV10 without spin–orbit coupling or phonons, as the bare bands' conductivity masses, averaged over each edge's carriers at 300 K", "program": "Our DFT code and BoltzTraP2 26.3.1", "known_error": "We have no test with 4f electrons in the core, and in our tests against HSE06 with spin–orbit coupling, r²SCAN's mean masses were 8% off for the electrons of 12 semiconductors and 13% off for the holes of nine, which were mostly too light."}, "notes": ["A carrier's mass is the harmonic mean over directions.", "The distance to the next band is the least at one k-point, among the states within 0.1 eV of the edge.", "Real 4f levels, which are left out, can lie within the gap, and then take the place of a band edge.", "Coordinates of k are in the reciprocal axes of the conventional cell.", "The remaining notes are on the crystal's structure and ground state.", "Sm is calculated as trivalent, with its 4f electrons held in the core, so their moment and levels are left out. Its PAW file is pslibrary's, regenerated with an added f projector that was set by agreement with VASP.", "Sm's empty 4f level may really lie below the conduction band, and narrow the gap.", "r²SCAN+rVV10 puts Cu's and Ag's filled d levels too high, so such a compound's gap is typically 0.6 to 1.1 eV too narrow, and can close."], "values": {"electron_mass_mₑ": 0.62, "electron_masses_by_direction_mₑ": {"along a": 0.35, "along b": 1.0, "along c": 1.0}, "electron_density_of_states_mass_mₑ": 0.72, "effective_density_of_conduction_states_at_300_K_per_cm3": 1.5e+19, "conduction_bottom_at": "zone-boundary point k = (0, 1, 0)", "distance_to_the_next_conduction_band_eV": 0.36, "hole_mass_mₑ": 0.92, "hole_masses_by_direction_mₑ": {"along a": 0.69, "along c": 0.8, "along b": 1.7}, "hole_density_of_states_mass_mₑ": 1.4, "effective_density_of_valence_states_at_300_K_per_cm3": 4.3e+19, "valence_top_at": "Γ", "distance_to_the_next_valence_band_eV": 0.0}, "structure": {"cell": {"a": 4.106, "b": 13.481, "c": 10.736}, "sites": [["Sr", "4c", 0, 0.2497, 0.25], ["Sm", "4a", 0, 0, 0], ["Cu", "4c", 0, 0.5288, 0.25], ["Se", "4c", 0, 0.9214, 0.25], ["Se", "8f", 0, 0.3586, 0.5712]], "relaxed_in": "r²SCAN+rVV10", "starting_structure": "a calculated one from the Open Quantum Materials Database"}, "ground_state": {"method": "r²SCAN+rVV10", "program": "our DFT code", "energy_above_hull_meV_per_atom": 0, "magnetic_order_without_4f_moments": "none"}, "notes_on_the_results": {"notes": ["Two bands meet at the valence top, to within 5 meV."]}, "run_times": {"this_property": ["Our DFT code, r²SCAN+rVV10 single point with band energies, 6 runs (12 atoms, 48 k-points): from 14 s (bands at 119 k-points) to 24 s (bands at 320 k-points) on 16 vCPUs (Intel Xeon), summing to 1.8 min.", "BoltzTraP2, band interpolation and Boltzmann transport (12 atoms, 6 bands, 491 irreducible k-points): 14 s on 4 vCPUs (AMD EPYC).", "Together these used 30 vCPU-minutes."]}}